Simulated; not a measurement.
{"reaction": "MgPhCl → MgCl + Ph", "what": "Loss of Ph from chloro(phenyl)magnesium as a radical, in the gas", "ligands": {"Ph": "phenyl"}, "about": "Each species is calculated as one uncharged molecule in vacuum, in its lowest form found, whatever its form in a real solid, liquid or vapour. Molecules are chosen to fill series, and some have never been made.", "series": ["Loss of Ph from MPhCl as a radical, in the gas", "Loss of X from MgClX as a radical, in the gas", "Loss of Ph from MgPhZ as a radical, in the gas"], "method": {"program": "The DFT code, in Gaussian basis sets, with all electrons and scalar relativity (X2C).", "structures": "Shapes, conformers and spins were searched with the learned potential OrbMol-v2. The lowest few of each spin were then relaxed in PBE0-D3(BJ), which also gave the harmonic vibrations. That used x2c-TZVPPall on C and H, and the energies' basis on other atoms.", "energies": "Single points on those structures, each with a search for lower electronic states, in x2c-TZVPPall (quadruple zeta from K on) with added diffuse functions, and with no counterpoise correction. Open shells are unrestricted, and so is a singlet where that lowers it. Each species has the spin that is lowest in ωB97M-V, which is the main method. ωB97M(2) is a double hybrid.", "CCSD(T)": "On restricted Hartree–Fock orbitals, in x2c-TZVPPall, plus MP2's change on going to x2c-QZVPPall with added diffuse functions. Hf to Hg instead have cc-pwCVTZ-PP and cc-pwCVQZ-PP, with core potentials. The valence is correlated, with any shells just under it, and the rest is frozen. It isn't extrapolated to a complete basis.", "thermal_terms": "An ideal gas at 1 bar, of rigid rotors with PBE0-D3(BJ)'s unscaled harmonic vibrations. The entropy of modes under about 100 cm⁻¹ is damped by Grimme's formula. Only one conformer counts, so entropies and free energies of floppy molecules are rough. All the methods share these terms, and the spin–orbit shift.", "charges_and_bond_orders": "Intrinsic charges and spin populations come from the DFT code's own form of intrinsic atomic orbitals, and bond orders are Wiberg–Mayer indices in similar orbitals.", "spin_orbit_coupling": "Only degenerate radicals' first-order lowering is counted, from their PBE0 orbitals, or for a free atom from the DFT code's built-in PBE atom."}, "check_against_measurements": "This reaction counts as unchecked, as the check had too few cases like it. On 36 measured main-group bond enthalpies (nearly all to H, halogens or alkyls, and none of them to Ga or In), ωB97M-V is off by a mean of 10 kJ/mol (3.1%), and passes the marks that were set beforehand.", "check_of_the_search": "Of 139 random reactions that were searched again, with 2.5 times the effort and other random starts, 0 of 263 species and 2 of 32 saddles came out over 4 kJ/mol lower. The largest fall in a barrier was 41 kJ/mol (13%). The reaction enthalpies moved by a mean of 0.1 kJ/mol (0.04%). That leaves out 1 whose repeat hadn't ended.", "products_less_reactants": {"enthalpy_at_298_K_kJ_per_mol": {"ωB97M-V": 310.6, "PBE0-D3(BJ)": 284.7, "r²SCAN-D4": 270.7, "ωB97M(2)": 298.4, "CCSD(T)": 304.5}, "agreement": "The 5 values agree on its sign. They span 40 kJ/mol, or 13% of ωB97M-V's.", "its_parts_kJ_per_mol": {"ωB97M-V electronic energy": 317.0, "spin–orbit shift": 0.0, "PBE0-D3(BJ) zero-point energy": -6.6, "heating to 298 K": 0.2}, "PBE0-D3(BJ)_entropy_at_298_K_J_per_mol_K": 155, "ωB97M-V_Gibbs_energy_at_1_bar_kJ_per_mol": {"298 K": 264, "500 K": 231, "700 K": 198}, "D3(BJ)_dispersion's_part_of_PBE0's_value_kJ_per_mol": 6.5}, "the_broken_bond_in_PBE0-D3(BJ)": {"ligand": "Ph", "distances_Å": {"Mg–C": 2.062}, "bond_order": 0.51, "relaxed_force_constant_N_per_m": 179, "ligand's_intrinsic_charge_e": -0.67, "ligand's_Bader_charge_e": -0.76, "electronic_energy_to_part_the_unrelaxed_fragments_kJ_per_mol": 308, "their_relaxation_afterwards_kJ_per_mol": {"the rest": 0, "the ligand": -18}}, "ceilings_on_the_rate": {"method": "A rough ceiling, as no path was searched: the equilibrium constant, times the rate at which the two products would rejoin if every collision of hard spheres 5 Å across did so, and at most kT/h. A barrier to rejoining, a change of spin or the need to line up makes the real rate lower, perhaps by powers of ten. It's the forward rate alone, in the high-pressure limit, so a small molecule at a reactor's pressure can be far slower, and a surface far faster. The rates aren't checked against measurements, and an error of 10 kJ/mol changes one 8-fold at 300 °C. The methods share their entropies, whose error can be tenfold too, and isn't in the spread.", "200 °C": {"log10_of_the_rate_per_s": {"ωB97M-V": -16.2, "PBE0-D3(BJ)": -13.3, "r²SCAN-D4": -11.8, "ωB97M(2)": -14.8, "CCSD(T)": -15.5}, "spread_across_methods_in_powers_of_ten": 4.4, "in_ωB97M-V": {"set_by": "the products' parting", "ΔH_kJ_per_mol": 309, "log10_of_the_prefactor_of_exp(−ΔH/RT)_per_s": 17.9}}, "300 °C": {"log10_of_the_rate_per_s": {"ωB97M-V": -10.2, "PBE0-D3(BJ)": -7.8, "r²SCAN-D4": -6.6, "ωB97M(2)": -9.1, "CCSD(T)": -9.6}, "spread_across_methods_in_powers_of_ten": 3.6, "in_ωB97M-V": {"set_by": "the products' parting", "ΔH_kJ_per_mol": 308, "log10_of_the_prefactor_of_exp(−ΔH/RT)_per_s": 17.9}}, "400 °C": {"log10_of_the_rate_per_s": {"ωB97M-V": -6.0, "PBE0-D3(BJ)": -4.0, "r²SCAN-D4": -2.9, "ωB97M(2)": -5.0, "CCSD(T)": -5.5}, "spread_across_methods_in_powers_of_ten": 3.1, "in_ωB97M-V": {"set_by": "the products' parting", "ΔH_kJ_per_mol": 307, "log10_of_the_prefactor_of_exp(−ΔH/RT)_per_s": 17.9}}}, "species": [{"species": "MgPhCl", "name": "chloro(phenyl)magnesium", "formula": "C6H5ClMg", "spin": "singlet", "starts_relaxed": {"by the learned potential": 24, "by DFT, until clearly higher": 1}, "in_PBE0-D3(BJ)": {"bonds_to_the_centre": [{"ligand": "Ph", "count": 1, "distances_Å": {"Mg–C": 2.062}, "bond_order": 0.51, "relaxed_force_constant_N_per_m": 179, "ligand's_intrinsic_charge_e": -0.67}, {"ligand": "Cl", "count": 1, "distances_Å": {"Mg–Cl": 2.188}, "bond_order": 0.34, "relaxed_force_constant_N_per_m": 194, "ligand's_intrinsic_charge_e": -0.82}], "angles_degrees": {"C–Mg–Cl": [180]}, "centre's_charge_e": {"intrinsic": 1.49, "Bader": 1.63}, "dipole_moment_D": 2.18, "highest_filled_level_eV": -7.31, "orbital_gap_eV": 6.08, "zero_point_energy_kJ_per_mol": 239.9, "entropy_at_298_K_J_per_mol_K": 366, "strongest_harmonic_infrared_bands_[cm⁻¹,km/mol]": [[165, 45], [182, 38], [526, 122], [721, 57], [3191, 30]], "atoms_Å": "Mg 0.000 0.000 0.000; C 2.173 -1.723 1.252; C 3.445 -2.055 1.699; C 4.485 -1.149 1.561; C 4.245 0.085 0.976; C 2.969 0.405 0.533; C 1.894 -0.485 0.656; H 1.386 -2.462 1.378; H 3.624 -3.022 2.155; H 5.479 -1.403 1.909; H 5.052 0.799 0.865; H 2.824 1.383 0.080; Cl -2.010 0.517 -0.692"}}, {"species": "MgCl", "name": "magnesium monochloride", "formula": "ClMg", "spin": "doublet", "⟨S²⟩_in_ωB97M-V": 0.751, "starts_relaxed": {"by the learned potential": 8, "by DFT, until clearly higher": 1}, "in_PBE0-D3(BJ)": {"bonds_to_the_centre": [{"ligand": "Cl", "count": 1, "distances_Å": {"Mg–Cl": 2.211}, "bond_order": 0.33, "relaxed_force_constant_N_per_m": 173, "ligand's_intrinsic_charge_e": -0.87}], "centre's_charge_e": {"intrinsic": 0.87, "Bader": 0.87}, "centre's_intrinsic_spin_population": 0.88, "dipole_moment_D": 3.41, "highest_filled_level_eV": -5.79, "orbital_gap_eV": 2.95, "zero_point_energy_kJ_per_mol": 2.7, "entropy_at_298_K_J_per_mol_K": 234, "strongest_harmonic_infrared_bands_[cm⁻¹,km/mol]": [[452, 73]], "atoms_Å": "Mg 0.000 0.000 0.000; Cl 0.024 0.766 2.074"}}, {"species": "Ph", "name": "phenyl radical", "formula": "C6H5", "smiles": "[c]1ccccc1", "spin": "doublet", "⟨S²⟩_in_ωB97M-V": 0.759}], "run_times": ["search over shapes, conformers and spins, with the learned potential OrbMol-v2, 3 runs (2 to 13 atoms): 17 to 55 s each on 4 vCPUs (AMD EPYC).", "PBE0-D3(BJ) relaxations and vibrations, in the DFT code (13 atoms): 92 s on 8 vCPUs (AMD EPYC).", "single points in four functionals, with PBE0's charges and bond orders, in the DFT code (13 atoms): 79 s on 8 vCPUs (AMD EPYC).", "PBE0-D3(BJ) relaxations and vibrations, in the DFT code, 2 runs (2 to 11 atoms): 16 to 28 s each on 4 vCPUs (AMD EPYC).", "single points in four functionals, with PBE0's charges and bond orders, in the DFT code, 2 runs (2 to 11 atoms): 14 to 41 s each on 4 vCPUs (AMD EPYC).", "CCSD(T) in a triple-zeta basis, and MP2 in a quadruple-zeta one, in the DFT code, 2 runs (11 to 13 atoms): 76 to 108 s each on 16 vCPUs (AMD EPYC, Intel Xeon).", "CCSD(T) in a triple-zeta basis, and MP2 in a quadruple-zeta one, in the DFT code (2 atoms): 9 s on 4 vCPUs (AMD EPYC).", "PBE0-D3(BJ) single points of the two unrelaxed fragments, in the DFT code (2 atoms): 8 s on 4 vCPUs (AMD EPYC)."]}